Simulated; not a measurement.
{"formula": "InN", "space_group": "F-43m", "property": "point defect", "of": {"defect": "interstitial H"}, "method": {"name": "HSE06 supercell at one k-point, with the atoms held where r²SCAN left them after a search in PBEsol, and corrected for its size", "program": "VASP 6.6.1, with our DFT code for the band gap and the permittivities, and pydefect 0.10.1 for the correction", "known_error": "Hydrogen's levels were 0.09 eV from measured ones on average in eight semiconductors; those tests had no host whose gap r²SCAN closes."}, "notes": ["Charges from +1 to −1 were calculated, in a supercell of 54 atoms whose images lie 10.6 Å apart. There, at one mean-value k-point, away from Γ, VASP relaxed 13 defect structures with PBEsol, and then, with r²SCAN, the best at each charge that the defect held. A relaxation stops, often at its first step in the second functional, once it is predicted to gain under 4 meV more in the first or 8 meV in the second, and that gain is counted. One that runs out of steps may have up to 50 meV left. The size correction (after Kumagai and Oba) uses a static permittivity of 12.7, from our DFT code's perturbation theory with r²SCAN. That functional gives this crystal next to no gap, so the permittivity is a rough one, from a coarse k-mesh that avoids the points of high symmetry, and with the response to a field in HSE06.", "A shallow level's depth isn't the hybrid's own, since the model takes its mass and permittivity from the study in r²SCAN."], "caution": "Some of these results are doubtful; see the notes after them.", "structure": {"cell": {"a": 4.999}, "sites": [["In", "4a", 0, 0, 0], ["N", "4c", 0.25, 0.25, 0.25]], "relaxed_in": "r²SCAN", "starting_structure": "a calculated one from the Open Quantum Materials Database"}, "values": {"host_band_gap_eV": 0.47, "stable_charges": [1, 0], "transition_levels": [{"charges": "+1/0", "above_valence_band_eV": 0.47, "below_conduction_band_eV": 0.0, "kind": "shallow donor"}]}, "ground_state": {"method": "r²SCAN", "program": "our DFT code", "energy_above_hull_meV_per_atom": 13, "magnetic_order": "none"}, "notes_on_the_results": {"notes": ["VASP then ran HSE06 on two of the defect's structures and on the perfect cell, with the atoms held. Those are the states that were stable in r²SCAN or might become so, and the hybrid hasn't tested any other charge. The valence-band top is the perfect cell's highest level, moved by r²SCAN's step from its k-point to the true top, and the gap of 0.5 eV is HSE06's by our DFT code.", "As the Fermi level rises through the gap, the defect's charge goes from +1 to 0. (+1/0) is shallow: no deeper state of its electron was found, and a hydrogen-like model with a calculated band mass of 0.065 free-electron masses binds it by under 0.01 eV. No negative state was found to be stable in the gap.", "Counting from the valence-band top, the study from r²SCAN's energies, in the same gap, has (+1/0) shallow, under 0.01 eV from the conduction-band bottom by a hydrogen-like model.", "At a charge of +1, it has 1 N at 1.04 Å.", "In HSE06 some of the charge is in a band at a charge of 0, so that state is left out.", "These further numbers aren't settled. A state at a charge of 0 isn't counted, since some of the charge is in a band. If it is counted, then by HSE06's own states, at +1 and 0, (+1/0) lies 1.43 eV inside the conduction band. The energy of so spread an electron depends on the cell. At its one k-point, the perfect crystal's lowest empty level lies 1.77 eV above the conduction-band bottom, and the electron gains up to 0.16 eV by exchange with itself.", "With so narrow a gap in r²SCAN the bands are far from parabolic, so the band mass is rough, and so is a shallow level's depth. Only the nearest neighbours are listed, so longer bonds may be left out.", "In r²SCAN the crystal's bands meet or nearly do, so its step to the valence-band top is rough.", "The remaining notes are on the crystal's structure and ground state.", "The crystal lies 13 meV per atom above another structure of this formula, a measured one (COD 1010169) in space group P6_3mc.", "The ground state's bands, in r²SCAN, touch or overlap only slightly, and that functional can close a real gap."]}, "run_times": {"this_property": ["Our DFT code, r²SCAN single point, 2 runs (2 atoms): 3 s (7×7×7 k-mesh) and 6 s (19×19×19 k-mesh) on 4 vCPUs (AMD EPYC).", "Our DFT code, HSE06 single point (2 atoms, 8×8×8 k-mesh): 4 s on 16 vCPUs (AMD EPYC).", "Our DFT code, HSE06 single point with band energies (2 atoms, 8×8×8 k-mesh, bands at 2 k-points): 9 s on 16 vCPUs (AMD EPYC).", "Our DFT code, r²SCAN single point with band energies (2 atoms, 8×8×8 k-mesh, bands at 4 k-points): 4 s on 4 vCPUs (AMD EPYC).", "Our DFT code, r²SCAN DFPT permittivity and Born charges with their ground state, stopped by an error (2 atoms, 6×6×6 k-mesh): 2 s on 16 vCPUs (AMD EPYC).", "Our DFT code, HSE06 DFPT permittivity and Born charges with their ground state (2 atoms, 6×6×6 k-mesh): 2.7 min on 16 vCPUs (Intel Xeon).", "Our DFT code, r²SCAN DFPT Γ-point phonons with their ground state (2 atoms, 6×6×6 k-mesh): 13 s on 4 vCPUs (AMD EPYC).", "pydefect, finite-size charge corrections, 14 runs: 2 s each on 4 vCPUs, summing to 28 s.", "Its runs, timed or not, include those on the perfect crystal, and the semilocal search for the defect's structures."]}}